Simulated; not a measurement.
{"material": "PtGe₂ on GaSb(110)", "family": "semiconductors under one contact", "design": {"semiconductor": "GaSb", "face": "(110)", "contact": "PtGe2"}, "name": "PtGe₂ on GaSb(110)", "semiconductor": "GaSb", "semiconductor_face": "(110)", "contact": "PtGe2", "contact_structure": "CaCl₂ type", "contact_space_group": "Pnnm", "spin": "none, so any magnetic order is left out", "terminating_element": null, "segregated_element": null, "method": "Periodic cells of alternating semiconductor and contact, each with two interfaces and its own orientation of the contact, which takes the strain. The learned potential PET-MAD chose each cell's endings and arrangement. Our DFT code then relaxed all but the semiconductor's middle in r²SCAN (PAW, 480 eV). A barrier joins r²SCAN's Fermi level to the bulk's HSE06 band edges through the electrostatic potential in that middle, with spin–orbit coupling in the valence edge. It and the interface energy are means of the cell's two interfaces. The interface energy is against the bulk semiconductor and the strained contact, whose strain energy is the learned potential's, at the chemical potentials given, which are in the middle of any range that is left free, and against the pure element for any added atoms. That with no reservoir has each cell at the potentials that favour it least, of those that the two crystals allow. A relaxation has settled once its forces are under 0.12 eV/Å and the next step promises under 0.03 eV, or once they are under 0.35 eV/Å and two steps have gained under 0.03 eV.", "check_against_measurements": {"summary": "The calculated electron barriers were compared with 84 published values, for cleanly laid metals and a few silicides on 16 semiconductors, and their difference between two semiconductors under one contact was 0.42 eV off (root mean square), or 0.38 eV without two partly finished cases. Diamond, SiC, GaN and ZnO were then set aside, as their barriers had been 0.6 to 1.2 eV off in separate checks of changing the contact, and on the other eleven it was 0.30 eV off, against 0.58 eV for predicting none, with barriers that were 0.16 eV too low on average, and nearly 0.4 eV on ZnS, ZnTe and CdTe. The difference between two contacts on one III–V crystal was worse than predicting none, and so was that between two nitrides or other such compounds on Si or Ge. On Ge, counting a later comparison, six of the seven contacts that were calculated under 0.35 eV measure 0.49 to 0.60. The ordered alloys, InAs, GaSb, AlSb, AlP, BP, BAs, BeTe, CdSe, the polar faces of CdS, compound contacts on any of these but Si and Ge, hole barriers, interface energies and the effect of changing the face are unchecked.", "properties": {"electron barrier": {"bar": "missed, with an error in a change of 0.42 eV, against a bar of 0.40 and 1.50 for predicting no change, once two partly finished cases are counted", "least_change_taken_as_resolved": "0.45 eV"}}, "failed": {"a barrier's change between two contacts on one III–V crystal": "an error in a change of 0.22 eV, against a bar of 0.40 and 0.17 for predicting no change", "a barrier's change between two nitrides or other such compounds on Si or Ge": "an error in a change of 0.36 eV, against a bar of 0.40 and 0.26 for predicting no change"}}, "notes": ["every interface is clean and at 0 K; the search lets the outer 3 to 4 Å of each crystal mix, which for a reactive metal can take up most or all of the contact, as that may be only 11 Å thick", "the search is short and can miss the lowest arrangement, and the barriers have no image lowering or band bending", "the k-mesh is shifted to leave out the zone's centre, so states at a band's very edge aren't sampled; a negative barrier means that the Fermi level lies in the band, and its size is rough", "VASP supplied the band edges' small steps from the k-mesh to the true extrema, and the spin–orbit shift"], "caution": "Some of these results are doubtful; see the notes after them.", "electron_barrier_eV": 0.52, "hole_barrier_eV": 0.02, "hse06_band_gap_eV": 0.54, "interface_energy_J_per_m2": 0.54, "interface_energy_with_no_reservoir_J_per_m2": 0.84, "values_are": "means over the cells", "cells_without_a_result": 0, "barrier_standard_error_eV": 0.07, "barrier_standard_error_is": "from the 0.14 eV by which such a contact's cells usually scatter", "chemical_potentials_against_the_elements_eV": {"Ga": -0.23, "Sb": -0.23, "Pt": -0.49, "Ge": -0.24}, "cells": [{"contact_face": "(110)", "contact_strains_percent": [3.3, 2.3], "area_angstrom2": 53.2, "formula": "Ga28Ge24Pt17Sb26", "electron_barrier_eV": 0.49, "hole_barrier_eV": 0.04, "interface_energy_J_per_m2": 0.33, "k_mesh": [4, 4, 1], "largest_force_eV_per_angstrom": 0.111, "relaxation_settled": true, "thickest_mixed_layer_angstrom": 3.4, "contact_atoms": 41, "contact_atoms_over_3.6_angstrom_from_the_semiconductors": 20, "structure_from_the_learned_potential": {"lattice_angstrom": [[0.0, 6.132, 0.0], [-8.672, 0.0, 0.0], [1.913, -2.775, 42.152]], "species": ["Ge", "Ge", "Ge", "Ge", "Ge", "Ge", "Pt", "Pt", "Pt", "Pt", "Ga", "Sb", "Ga", "Ga", "Sb", "Ga", "Ga", "Sb", "Sb", "Sb", "Sb", "Ga", "Ga", "Sb", "Sb", "Ga", "Ga", "Sb", "Sb", "Ga", "Ga", "Sb", "Sb", "Ga", "Ga", "Sb", "Sb", "Ga", "Ga", "Sb", "Sb", "Ga", "Ga", "Sb", "Sb", "Ga", "Ga", "Sb", "Sb", "Ga", "Ga", "Ga", "Ga", "Sb", "Sb", "Sb", "Sb", "Ga", "Pt", "Sb", "Ga", "Ga", "Ga", "Sb", "Ga", "Pt", "Pt", "Pt", "Pt", "Ge", "Ge", "Ge", "Ge", "Ge", "Ge", "Ge", "Ge", "Pt", "Pt", "Pt", "Pt", "Ge", "Ge", "Ge", "Ge", "Ge", "Ge", "Ge", "Ge", "Pt", "Pt", "Pt", "Pt", "Ge", "Ge"], "cartesian_positions_angstrom": [[-5.804, 0.491, -16.039], [-5.701, 3.496, -15.992], [-8.326, 0.469, -15.686], [-8.281, 3.406, -15.661], [-2.753, 5.168, -14.748], [-2.709, 1.857, -14.652], [-0.354, 4.99, -13.897], [-4.708, 0.504, -13.776], [-4.365, 3.573, -13.776], [-0.323, 1.946, -13.703], [-6.574, 4.958, -13.504], [-6.466, 2.153, -12.564], [-2.029, 3.379, -12.44], [-3.781, 5.542, -11.811], [-1.131, 0.221, -11.714], [-6.463, 2.998, -9.966], [-2.108, 3.065, -9.879], [-8.606, 4.62, -9.701], [-4.331, 4.495, -9.506], [-6.54, 1.58, -7.656], [-2.143, 1.54, -7.648], [-8.66, 6.138, -7.551], [-4.356, 0.079, -7.523], [-4.336, 4.599, -5.42], [0.0, 4.599, -5.42], [-2.168, 3.066, -5.42], [-6.504, 3.066, -5.42], [-2.168, 1.533, -3.252], [-6.504, 1.533, -3.252], [0.0, 0.0, -3.252], [-4.336, 0.0, -3.252], [0.0, 4.599, -1.084], [-4.336, 4.599, -1.084], [-6.504, 3.066, -1.084], [-2.168, 3.066, -1.084], [-6.504, 1.533, 1.084], [-2.168, 1.533, 1.084], [-4.336, 0.0, 1.084], [0.0, 0.0, 1.084], [-4.336, 4.599, 3.252], [0.0, 4.599, 3.252], [-2.168, 3.066, 3.252], [-6.504, 3.066, 3.252], [-2.168, 1.533, 5.42], [-6.504, 1.533, 5.42], [0.0, 0.0, 5.42], [-4.336, 0.0, 5.42], [-4.349, 4.569, 7.546], [-8.669, 4.582, 7.557], [-2.173, 3.051, 7.623], [-6.51, 3.018, 7.65], [-0.06, 0.065, 9.643], [-4.292, 6.111, 9.671], [-2.198, 1.59, 9.862], [-6.486, 1.498, 9.881], [-0.174, 4.464, 11.659], [-4.258, 4.528, 11.798], [-6.552, 3.158, 12.042], [-2.25, 2.818, 12.246], [-3.303, 0.566, 13.635], [-0.506, 2.214, 13.874], [-0.692, 5.596, 13.951], [-2.703, 3.796, 14.541], [-6.441, 2.446, 14.697], [-6.475, 5.242, 15.602], [-8.348, 0.787, 15.836], [-8.688, 3.846, 15.876], [-4.021, 2.16, 15.92], [-4.04, 5.365, 16.034], [-1.679, 2.143, 16.825], [-1.635, 5.466, 16.865], [-4.748, 3.728, 17.78], [-4.774, 0.754, 17.882], [-7.336, 3.796, 18.11], [-7.281, 0.772, 18.142], [-1.719, 5.35, 19.366], [-1.726, 2.273, 19.33], [-3.643, 3.799, 20.049], [-3.637, 0.746, 20.098], [-7.952, 5.346, 20.05], [-7.97, 2.285, 20.059], [-5.541, 5.329, 20.871], [-5.551, 2.281, 20.894], [0.035, 3.819, 21.967], [0.061, 0.745, 21.977], [-2.511, 3.813, 22.299], [-2.482, 0.754, 22.317], [-5.58, 5.336, 23.398], [-5.598, 2.275, 23.422], [-7.509, 3.815, 24.208], [-7.48, 0.724, 24.225], [-3.152, 5.349, 24.214], [-3.183, 2.284, 24.222], [-0.729, 5.35, 24.984], [-0.741, 2.275, 24.914]]}, "structure_relaxed_in_r2scan": {"lattice_angstrom": [[0.0, 6.132, 0.0], [-8.672, 0.0, 0.0], [1.831, -2.707, 42.197]], "species": ["Ge", "Ge", "Ge", "Ge", "Ge", "Ge", "Pt", "Pt", "Pt", "Pt", "Ga", "Sb", "Ga", "Ga", "Sb", "Ga", "Ga", "Sb", "Sb", "Sb", "Sb", "Ga", "Ga", "Sb", "Sb", "Ga", "Ga", "Sb", "Sb", "Ga", "Ga", "Sb", "Sb", "Ga", "Ga", "Sb", "Sb", "Ga", "Ga", "Sb", "Sb", "Ga", "Ga", "Sb", "Sb", "Ga", "Ga", "Sb", "Sb", "Ga", "Ga", "Ga", "Ga", "Sb", "Sb", "Sb", "Sb", "Ga", "Pt", "Sb", "Ga", "Ga", "Ga", "Sb", "Ga", "Pt", "Pt", "Pt", "Pt", "Ge", "Ge", "Ge", "Ge", "Ge", "Ge", "Ge", "Ge", "Pt", "Pt", "Pt", "Pt", "Ge", "Ge", "Ge", "Ge", "Ge", "Ge", "Ge", "Ge", "Pt", "Pt", "Pt", "Pt", "Ge", "Ge"], "cartesian_positions_angstrom": [[-5.776, 0.417, -16.048], [-5.719, 3.456, -16.058], [-8.306, 0.392, -15.714], [-8.3, 3.389, -15.649], [-2.759, 5.077, -14.748], [-2.689, 1.823, -14.671], [-0.365, 4.968, -13.867], [-4.654, 0.442, -13.784], [-4.426, 3.477, -13.858], [-0.314, 1.89, -13.747], [-6.586, 4.951, -13.472], [-6.482, 2.068, -12.605], [-2.026, 3.391, -12.474], [-3.674, 5.853, -11.696], [-1.025, 0.249, -11.668], [-6.478, 2.989, -10.014], [-2.149, 3.045, -9.915], [-8.626, 4.606, -9.665], [-4.351, 4.53, -9.564], [-6.538, 1.591, -7.661], [-2.158, 1.556, -7.651], [-8.67, 6.158, -7.533], [-4.364, 0.065, -7.528], [-4.336, 4.599, -5.42], [0.0, 4.599, -5.42], [-2.168, 3.066, -5.42], [-6.504, 3.066, -5.42], [-2.168, 1.533, -3.252], [-6.504, 1.533, -3.252], [0.0, 0.0, -3.252], [-4.336, 0.0, -3.252], [0.0, 4.599, -1.084], [-4.336, 4.599, -1.084], [-6.504, 3.066, -1.084], [-2.168, 3.066, -1.084], [-6.504, 1.533, 1.084], [-2.168, 1.533, 1.084], [-4.336, 0.0, 1.084], [0.0, 0.0, 1.084], [-4.336, 4.599, 3.252], [0.0, 4.599, 3.252], [-2.168, 3.066, 3.252], [-6.504, 3.066, 3.252], [-2.168, 1.533, 5.42], [-6.504, 1.533, 5.42], [0.0, 0.0, 5.42], [-4.336, 0.0, 5.42], [-4.339, 4.566, 7.549], [-8.656, 4.572, 7.551], [-2.165, 3.049, 7.606], [-6.5, 3.011, 7.657], [-0.049, 0.037, 9.646], [-4.277, 6.106, 9.681], [-2.174, 1.595, 9.834], [-6.47, 1.48, 9.883], [-0.1, 4.463, 11.686], [-4.224, 4.476, 11.78], [-6.52, 3.125, 12.047], [-2.168, 2.814, 12.191], [-3.279, 0.576, 13.61], [-0.554, 2.187, 13.931], [-0.632, 5.569, 13.992], [-2.737, 3.83, 14.434], [-6.437, 2.419, 14.729], [-6.433, 5.321, 15.599], [-8.384, 0.812, 15.898], [-8.577, 3.856, 15.889], [-3.974, 2.201, 15.894], [-3.996, 5.38, 16.021], [-1.643, 2.214, 16.836], [-1.601, 5.403, 16.882], [-4.714, 3.752, 17.78], [-4.741, 0.784, 17.863], [-7.323, 3.822, 18.134], [-7.257, 0.784, 18.161], [-1.709, 5.357, 19.372], [-1.722, 2.296, 19.321], [-3.641, 3.81, 20.067], [-3.63, 0.754, 20.098], [-7.951, 5.365, 20.085], [-7.957, 2.299, 20.059], [-5.526, 5.356, 20.89], [-5.544, 2.285, 20.896], [0.002, 3.825, 21.981], [0.019, 0.763, 21.985], [-2.52, 3.825, 22.327], [-2.518, 0.758, 22.345], [-5.639, 5.342, 23.413], [-5.658, 2.305, 23.411], [-7.559, 3.829, 24.23], [-7.526, 0.744, 24.248], [-3.225, 5.351, 24.248], [-3.235, 2.305, 24.223], [-0.791, 5.351, 25.031], [-0.797, 2.295, 24.953]]}}, {"contact_face": "(010)", "contact_strains_percent": [6.5, -2.6], "area_angstrom2": 53.2, "formula": "Ga23Ge30Pt18Sb23", "electron_barrier_eV": 0.57, "hole_barrier_eV": -0.04, "interface_energy_J_per_m2": 0.38, "rough_electron_barriers_at_the_semiconductors_upper_and_lower_faces_from_the_field_in_its_middle_eV": [0.48, 0.67], "k_mesh": [4, 4, 1], "largest_force_eV_per_angstrom": 0.089, "relaxation_settled": true, "thickest_mixed_layer_angstrom": 0.1, "contact_atoms": 48, "contact_atoms_over_3.6_angstrom_from_the_semiconductors": 30, "structure_from_the_learned_potential": {"lattice_angstrom": [[0.0, 6.132, 0.0], [-8.672, 0.0, 0.0], [-3.912, -0.101, 40.556]], "species": ["Pt", "Pt", "Pt", "Ge", "Ge", "Ge", "Ge", "Ge", "Ge", "Pt", "Pt", "Pt", "Ga", "Ga", "Sb", "Sb", "Sb", "Ga", "Ga", "Ga", "Ga", "Sb", "Sb", "Sb", "Sb", "Ga", "Ga", "Sb", "Sb", "Ga", "Ga", "Sb", "Sb", "Ga", "Ga", "Sb", "Sb", "Ga", "Ga", "Sb", "Sb", "Ga", "Ga", "Sb", "Sb", "Ga", "Ga", "Sb", "Sb", "Ga", "Ga", "Ga", "Ga", "Sb", "Sb", "Sb", "Sb", "Ga", "Pt", "Pt", "Pt", "Ge", "Ge", "Ge", "Ge", "Ge", "Ge", "Pt", "Pt", "Pt", "Ge", "Ge", "Ge", "Ge", "Ge", "Ge", "Pt", "Pt", "Pt", "Ge", "Ge", "Ge", "Ge", "Ge", "Ge", "Pt", "Pt", "Pt", "Ge", "Ge", "Ge", "Ge", "Ge", "Ge"], "cartesian_positions_angstrom": [[-5.044, 2.618, -15.59], [-7.979, 2.618, -15.593], [-2.176, 2.627, -15.533], [-6.509, 0.586, -14.93], [-0.746, 0.552, -14.76], [-3.603, 0.553, -14.754], [-7.96, 3.715, -13.303], [-5.064, 3.709, -13.298], [-2.176, 3.751, -13.251], [-6.511, 5.687, -12.702], [-0.636, 5.691, -12.398], [-3.719, 5.689, -12.395], [-7.833, 1.622, -11.915], [-5.196, 1.623, -11.891], [-2.178, 1.623, -11.588], [-0.025, 4.633, -9.898], [-4.305, 4.635, -9.892], [-6.5, 2.99, -9.889], [-2.166, 3.133, -9.426], [-8.624, 6.107, -7.647], [-4.384, 6.11, -7.644], [-6.506, 1.568, -7.613], [-2.166, 1.441, -7.469], [-4.336, 4.599, -5.42], [0.0, 4.599, -5.42], [-2.168, 3.066, -5.42], [-6.504, 3.066, -5.42], [-2.168, 1.533, -3.252], [-6.504, 1.533, -3.252], [0.0, 0.0, -3.252], [-4.336, 0.0, -3.252], [0.0, 4.599, -1.084], [-4.336, 4.599, -1.084], [-6.504, 3.066, -1.084], [-2.168, 3.066, -1.084], [-6.504, 1.533, 1.084], [-2.168, 1.533, 1.084], [-4.336, 0.0, 1.084], [0.0, 0.0, 1.084], [-4.336, 4.599, 3.252], [0.0, 4.599, 3.252], [-2.168, 3.066, 3.252], [-6.504, 3.066, 3.252], [-2.168, 1.533, 5.42], [-6.504, 1.533, 5.42], [0.0, 0.0, 5.42], [-4.336, 0.0, 5.42], [-4.318, 4.518, 7.475], [-0.025, 4.593, 7.572], [-6.523, 3.068, 7.629], [-2.155, 2.989, 7.696], [-4.345, 0.016, 9.48], [-8.642, 0.1, 9.642], [-6.439, 1.601, 9.865], [-2.242, 1.556, 10.015], [-4.57, 4.624, 11.656], [-7.735, 4.675, 11.688], [-1.767, 4.58, 12.467], [-6.122, 2.513, 12.488], [-3.151, 2.487, 12.579], [-0.267, 2.547, 12.826], [-4.661, 0.568, 13.379], [-7.508, 0.562, 13.452], [-1.73, 0.662, 13.504], [-6.068, 3.504, 14.868], [-3.251, 3.493, 14.95], [-0.265, 3.522, 15.108], [-4.644, 5.586, 15.673], [-1.761, 5.553, 15.719], [-7.502, 5.577, 15.721], [-3.2, 1.45, 16.496], [-6.07, 1.486, 16.475], [-0.295, 1.406, 16.548], [-1.755, 4.539, 18.049], [-4.643, 4.558, 18.006], [-7.52, 4.554, 18.043], [-3.198, 2.512, 18.796], [-6.079, 2.519, 18.794], [-0.298, 2.509, 18.82], [-1.751, 0.481, 19.574], [-4.642, 0.471, 19.572], [-7.513, 0.48, 19.588], [-3.202, 3.548, 21.111], [-6.083, 3.536, 21.125], [-0.294, 3.551, 21.126], [-1.752, 5.577, 21.884], [-4.646, 5.578, 21.899], [-7.525, 5.582, 21.908], [-3.204, 1.482, 22.64], [-6.083, 1.491, 22.691], [-0.296, 1.48, 22.645], [-1.754, 4.494, 24.174], [-4.654, 4.55, 24.219], [-7.527, 4.551, 24.225]]}, "structure_relaxed_in_r2scan": {"lattice_angstrom": [[0.0, 6.132, 0.0], [-8.672, 0.0, 0.0], [-3.92, -0.108, 40.531]], "species": ["Pt", "Pt", "Pt", "Ge", "Ge", "Ge", "Ge", "Ge", "Ge", "Pt", "Pt", "Pt", "Ga", "Ga", "Sb", "Sb", "Sb", "Ga", "Ga", "Ga", "Ga", "Sb", "Sb", "Sb", "Sb", "Ga", "Ga", "Sb", "Sb", "Ga", "Ga", "Sb", "Sb", "Ga", "Ga", "Sb", "Sb", "Ga", "Ga", "Sb", "Sb", "Ga", "Ga", "Sb", "Sb", "Ga", "Ga", "Sb", "Sb", "Ga", "Ga", "Ga", "Ga", "Sb", "Sb", "Sb", "Sb", "Ga", "Pt", "Pt", "Pt", "Ge", "Ge", "Ge", "Ge", "Ge", "Ge", "Pt", "Pt", "Pt", "Ge", "Ge", "Ge", "Ge", "Ge", "Ge", "Pt", "Pt", "Pt", "Ge", "Ge", "Ge", "Ge", "Ge", "Ge", "Pt", "Pt", "Pt", "Ge", "Ge", "Ge", "Ge", "Ge", "Ge"], "cartesian_positions_angstrom": [[-5.037, 2.622, -15.575], [-7.987, 2.62, -15.58], [-2.174, 2.62, -15.542], [-6.51, 0.61, -14.943], [-0.737, 0.552, -14.768], [-3.613, 0.554, -14.762], [-7.949, 3.691, -13.282], [-5.072, 3.686, -13.27], [-2.179, 3.759, -13.277], [-6.511, 5.679, -12.747], [-0.66, 5.715, -12.403], [-3.695, 5.723, -12.396], [-7.813, 1.603, -11.918], [-5.224, 1.602, -11.89], [-2.175, 1.632, -11.587], [-0.021, 4.634, -9.902], [-4.317, 4.641, -9.892], [-6.5, 2.964, -9.907], [-2.171, 3.154, -9.412], [-8.619, 6.1, -7.647], [-4.389, 6.106, -7.642], [-6.506, 1.578, -7.611], [-2.167, 1.435, -7.474], [-4.336, 4.599, -5.42], [0.0, 4.599, -5.42], [-2.168, 3.066, -5.42], [-6.504, 3.066, -5.42], [-2.168, 1.533, -3.252], [-6.504, 1.533, -3.252], [0.0, 0.0, -3.252], [-4.336, 0.0, -3.252], [0.0, 4.599, -1.084], [-4.336, 4.599, -1.084], [-6.504, 3.066, -1.084], [-2.168, 3.066, -1.084], [-6.504, 1.533, 1.084], [-2.168, 1.533, 1.084], [-4.336, 0.0, 1.084], [0.0, 0.0, 1.084], [-4.336, 4.599, 3.252], [0.0, 4.599, 3.252], [-2.168, 3.066, 3.252], [-6.504, 3.066, 3.252], [-2.168, 1.533, 5.42], [-6.504, 1.533, 5.42], [0.0, 0.0, 5.42], [-4.336, 0.0, 5.42], [-4.311, 4.516, 7.483], [-0.023, 4.591, 7.57], [-6.518, 3.063, 7.626], [-2.15, 2.972, 7.702], [-4.336, 0.018, 9.488], [-8.635, 0.117, 9.621], [-6.431, 1.606, 9.861], [-2.232, 1.551, 10.03], [-4.495, 4.644, 11.686], [-7.833, 4.694, 11.724], [-1.79, 4.556, 12.525], [-6.135, 2.654, 12.434], [-3.183, 2.469, 12.603], [-0.254, 2.522, 12.842], [-4.705, 0.587, 13.424], [-7.462, 0.575, 13.479], [-1.744, 0.659, 13.499], [-6.067, 3.518, 14.872], [-3.257, 3.487, 14.979], [-0.264, 3.522, 15.122], [-4.642, 5.589, 15.695], [-1.757, 5.535, 15.684], [-7.493, 5.568, 15.726], [-3.183, 1.423, 16.51], [-6.081, 1.48, 16.488], [-0.298, 1.382, 16.537], [-1.758, 4.544, 18.041], [-4.643, 4.548, 18.015], [-7.507, 4.548, 18.047], [-3.188, 2.512, 18.789], [-6.083, 2.511, 18.798], [-0.306, 2.512, 18.798], [-1.754, 0.481, 19.567], [-4.641, 0.472, 19.564], [-7.527, 0.481, 19.581], [-3.193, 3.548, 21.101], [-6.089, 3.528, 21.122], [-0.309, 3.55, 21.116], [-1.755, 5.59, 21.88], [-4.643, 5.572, 21.872], [-7.538, 5.578, 21.885], [-3.223, 1.48, 22.626], [-6.09, 1.468, 22.671], [-0.29, 1.478, 22.633], [-1.758, 4.49, 24.172], [-4.648, 4.535, 24.182], [-7.539, 4.536, 24.192]]}}, {"contact_face": "(100)", "contact_strains_percent": [4.5, 3.3], "area_angstrom2": 79.8, "formula": "Ga35Ge39Pt26Sb36", "electron_barrier_eV": 0.42, "hole_barrier_eV": 0.12, "interface_energy_J_per_m2": 0.72, "k_mesh": [4, 2, 1], "largest_force_eV_per_angstrom": 0.061, "relaxation_settled": true, "thickest_mixed_layer_angstrom": 1.1, "contact_atoms": 65, "contact_atoms_over_3.6_angstrom_from_the_semiconductors": 39, "structure_from_the_learned_potential": {"lattice_angstrom": [[0.0, 6.132, 0.0], [-13.008, 0.0, 0.0], [5.332, -2.866, 39.824]], "species": ["Pt", "Pt", "Pt", "Pt", "Ge", "Ge", "Ge", "Ge", "Ge", "Ge", "Ge", "Ga", "Pt", "Pt", "Pt", "Pt", "Ga", "Sb", "Sb", "Sb", "Sb", "Sb", "Ga", "Sb", "Ga", "Ga", "Ga", "Ga", "Sb", "Ga", "Sb", "Sb", "Sb", "Sb", "Sb", "Ga", "Ga", "Ga", "Sb", "Sb", "Sb", "Ga", "Ga", "Ga", "Sb", "Sb", "Sb", "Ga", "Ga", "Ga", "Sb", "Sb", "Sb", "Ga", "Ga", "Ga", "Sb", "Sb", "Sb", "Ga", "Ga", "Ga", "Sb", "Sb", "Sb", "Ga", "Ga", "Ga", "Ga", "Ga", "Sb", "Sb", "Sb", "Ga", "Ga", "Sb", "Ga", "Ga", "Sb", "Sb", "Sb", "Ga", "Sb", "Sb", "Pt", "Pt", "Ga", "Ga", "Pt", "Pt", "Pt", "Pt", "Ge", "Ge", "Ge", "Ge", "Ge", "Ge", "Ge", "Ge", "Pt", "Pt", "Pt", "Pt", "Ge", "Ge", "Ge", "Ge", "Ge", "Ge", "Ge", "Ge", "Pt", "Pt", "Pt", "Pt", "Ge", "Ge", "Ge", "Ge", "Ge", "Ge", "Ge", "Ge", "Pt", "Pt", "Pt", "Pt", "Ge", "Ge", "Ge", "Ge", "Ge", "Ge", "Ge", "Ge"], "cartesian_positions_angstrom": [[-6.378, 4.717, -15.514], [-12.882, 1.946, -15.479], [-6.378, 1.67, -15.47], [-12.88, 4.976, -15.402], [-2.24, 1.731, -14.641], [-2.289, 5.203, -14.554], [-8.69, 4.765, -14.539], [-8.753, 1.556, -14.481], [-5.378, 3.157, -13.712], [-11.888, 3.509, -13.571], [-6.109, 0.044, -13.462], [-12.505, 0.7, -13.392], [-3.079, 3.43, -12.967], [-9.516, 3.286, -12.761], [-0.655, 4.885, -12.536], [-8.432, 6.084, -12.394], [-4.084, 5.616, -12.125], [-7.197, 2.297, -11.847], [-2.086, 1.205, -11.806], [-10.675, 1.166, -11.556], [-0.014, 4.532, -9.993], [-8.636, 4.866, -9.915], [-10.74, 3.196, -9.778], [-4.301, 4.482, -9.732], [-2.105, 2.932, -9.712], [-6.586, 3.232, -9.464], [-12.984, 6.083, -7.7], [-4.312, 6.101, -7.608], [-10.855, 1.596, -7.608], [-8.724, 0.047, -7.582], [-6.508, 1.487, -7.53], [-2.146, 1.464, -7.535], [0.0, 4.599, -5.42], [-8.672, 4.599, -5.42], [-4.336, 4.599, -5.42], [-10.84, 3.066, -5.42], [-6.504, 3.066, -5.42], [-2.168, 3.066, -5.42], [-10.84, 1.533, -3.252], [-6.504, 1.533, -3.252], [-2.168, 1.533, -3.252], [-8.672, 0.0, -3.252], [-4.336, 0.0, -3.252], [0.0, 0.0, -3.252], [-8.672, 4.599, -1.084], [-4.336, 4.599, -1.084], [0.0, 4.599, -1.084], [-6.504, 3.066, -1.084], [-2.168, 3.066, -1.084], [-10.84, 3.066, -1.084], [-6.504, 1.533, 1.084], [-2.168, 1.533, 1.084], [-10.84, 1.533, 1.084], [-4.336, 0.0, 1.084], [0.0, 0.0, 1.084], [-8.672, 0.0, 1.084], [-4.336, 4.599, 3.252], [0.0, 4.599, 3.252], [-8.672, 4.599, 3.252], [-2.168, 3.066, 3.252], [-10.84, 3.066, 3.252], [-6.504, 3.066, 3.252], [-2.168, 1.533, 5.42], [-10.84, 1.533, 5.42], [-6.504, 1.533, 5.42], [0.0, 0.0, 5.42], [-8.672, 0.0, 5.42], [-4.336, 0.0, 5.42], [-10.815, 3.127, 7.556], [-6.495, 3.104, 7.569], [-8.654, 4.646, 7.574], [-0.051, 4.55, 7.574], [-4.313, 4.62, 7.635], [-2.212, 2.985, 7.658], [-12.86, 6.081, 9.704], [-10.781, 1.576, 9.764], [-8.611, 6.128, 9.81], [-4.514, 0.024, 9.822], [-6.586, 1.697, 9.825], [-2.1, 1.525, 10.004], [-8.642, 3.878, 11.365], [-2.266, 3.718, 11.751], [-11.973, 4.757, 11.896], [-5.315, 4.515, 11.897], [-3.307, 0.166, 12.164], [-9.892, 0.232, 12.321], [-11.822, 2.007, 12.326], [-5.313, 1.761, 12.403], [-1.1, 1.939, 13.394], [-7.584, 1.949, 13.468], [-7.467, 5.047, 13.481], [-1.051, 5.066, 13.512], [-9.909, 1.927, 14.28], [-3.366, 1.911, 14.327], [-3.35, 5.146, 14.436], [-9.727, 5.144, 14.476], [-0.186, 3.47, 15.164], [-6.678, 3.487, 15.198], [-6.666, 0.475, 15.237], [-0.153, 0.476, 15.238], [-10.812, 3.51, 16.031], [-4.314, 3.503, 16.065], [-4.309, 0.492, 16.203], [-10.794, 0.487, 16.203], [-8.402, 0.497, 17.073], [-1.908, 0.47, 17.064], [-8.42, 3.53, 17.04], [-1.917, 3.486, 17.024], [-5.161, 2.044, 18.001], [-11.672, 2.045, 17.976], [-5.161, 5.029, 17.97], [-11.665, 5.006, 17.95], [-7.538, 2.031, 18.892], [-1.039, 1.99, 18.896], [-7.538, 5.07, 18.878], [-1.041, 5.023, 18.847], [-9.908, 2.026, 19.792], [-3.408, 1.976, 19.822], [-9.909, 5.071, 19.782], [-3.412, 5.042, 19.801], [-6.662, 0.492, 20.721], [-0.156, 0.419, 20.688], [-6.66, 3.557, 20.73], [-0.154, 3.516, 20.719], [-10.79, 0.481, 21.615], [-4.295, 0.44, 21.674], [-10.783, 3.55, 21.634], [-4.296, 3.514, 21.645], [-8.419, 0.603, 22.554], [-1.908, 0.333, 22.512], [-8.396, 3.617, 22.559], [-1.92, 3.428, 22.523], [-5.176, 2.037, 23.513], [-11.693, 1.986, 23.421], [-5.198, 5.031, 23.493], [-11.727, 5.058, 23.417]]}, "structure_relaxed_in_r2scan": {"lattice_angstrom": [[0.0, 6.132, 0.0], [-13.008, 0.0, 0.0], [5.31, -2.909, 39.83]], "species": ["Pt", "Pt", "Pt", "Pt", "Ge", "Ge", "Ge", "Ge", "Ge", "Ge", "Ge", "Ga", "Pt", "Pt", "Pt", "Pt", "Ga", "Sb", "Sb", "Sb", "Sb", "Sb", "Ga", "Sb", "Ga", "Ga", "Ga", "Ga", "Sb", "Ga", "Sb", "Sb", "Sb", "Sb", "Sb", "Ga", "Ga", "Ga", "Sb", "Sb", "Sb", "Ga", "Ga", "Ga", "Sb", "Sb", "Sb", "Ga", "Ga", "Ga", "Sb", "Sb", "Sb", "Ga", "Ga", "Ga", "Sb", "Sb", "Sb", "Ga", "Ga", "Ga", "Sb", "Sb", "Sb", "Ga", "Ga", "Ga", "Ga", "Ga", "Sb", "Sb", "Sb", "Ga", "Ga", "Sb", "Ga", "Ga", "Sb", "Sb", "Sb", "Ga", "Sb", "Sb", "Pt", "Pt", "Ga", "Ga", "Pt", "Pt", "Pt", "Pt", "Ge", "Ge", "Ge", "Ge", "Ge", "Ge", "Ge", "Ge", "Pt", "Pt", "Pt", "Pt", "Ge", "Ge", "Ge", "Ge", "Ge", "Ge", "Ge", "Ge", "Pt", "Pt", "Pt", "Pt", "Ge", "Ge", "Ge", "Ge", "Ge", "Ge", "Ge", "Ge", "Pt", "Pt", "Pt", "Pt", "Ge", "Ge", "Ge", "Ge", "Ge", "Ge", "Ge", "Ge"], "cartesian_positions_angstrom": [[-6.386, 4.735, -15.547], [-12.853, 1.986, -15.502], [-6.342, 1.715, -15.459], [-12.85, 4.994, -15.414], [-2.213, 1.772, -14.665], [-2.259, 5.197, -14.565], [-8.713, 4.825, -14.571], [-8.71, 1.573, -14.486], [-5.404, 3.199, -13.674], [-11.866, 3.518, -13.586], [-6.098, 0.049, -13.478], [-12.486, 0.712, -13.438], [-3.075, 3.464, -12.982], [-9.494, 3.294, -12.789], [-0.632, 4.899, -12.544], [-8.41, 6.036, -12.373], [-4.102, 5.62, -12.115], [-7.196, 2.252, -11.818], [-2.121, 1.216, -11.833], [-10.659, 1.189, -11.596], [-0.025, 4.507, -9.988], [-8.632, 4.857, -9.901], [-10.755, 3.171, -9.762], [-4.335, 4.485, -9.722], [-2.135, 2.94, -9.698], [-6.606, 3.196, -9.441], [-12.984, 6.061, -7.718], [-4.315, 6.098, -7.6], [-10.861, 1.588, -7.598], [-8.736, 0.036, -7.577], [-6.514, 1.469, -7.502], [-2.146, 1.454, -7.532], [0.0, 4.599, -5.42], [-8.672, 4.599, -5.42], [-4.336, 4.599, -5.42], [-10.84, 3.066, -5.42], [-6.504, 3.066, -5.42], [-2.168, 3.066, -5.42], [-10.84, 1.533, -3.252], [-6.504, 1.533, -3.252], [-2.168, 1.533, -3.252], [-8.672, 0.0, -3.252], [-4.336, 0.0, -3.252], [0.0, 0.0, -3.252], [-8.672, 4.599, -1.084], [-4.336, 4.599, -1.084], [0.0, 4.599, -1.084], [-6.504, 3.066, -1.084], [-2.168, 3.066, -1.084], [-10.84, 3.066, -1.084], [-6.504, 1.533, 1.084], [-2.168, 1.533, 1.084], [-10.84, 1.533, 1.084], [-4.336, 0.0, 1.084], [0.0, 0.0, 1.084], [-8.672, 0.0, 1.084], [-4.336, 4.599, 3.252], [0.0, 4.599, 3.252], [-8.672, 4.599, 3.252], [-2.168, 3.066, 3.252], [-10.84, 3.066, 3.252], [-6.504, 3.066, 3.252], [-2.168, 1.533, 5.42], [-10.84, 1.533, 5.42], [-6.504, 1.533, 5.42], [0.0, 0.0, 5.42], [-8.672, 0.0, 5.42], [-4.336, 0.0, 5.42], [-10.802, 3.134, 7.545], [-6.504, 3.11, 7.583], [-8.651, 4.672, 7.594], [-0.046, 4.547, 7.55], [-4.306, 4.617, 7.642], [-2.204, 2.99, 7.657], [-12.808, 6.069, 9.67], [-10.8, 1.618, 9.739], [-8.622, 6.19, 9.827], [-4.486, -0.023, 9.833], [-6.521, 1.676, 9.841], [-1.963, 1.562, 10.033], [-8.742, 3.924, 11.38], [-2.215, 3.78, 11.719], [-11.996, 4.784, 11.899], [-5.216, 4.559, 12.024], [-3.226, 0.279, 12.02], [-9.883, 0.18, 12.306], [-11.787, 2.052, 12.313], [-5.292, 1.793, 12.402], [-1.112, 1.911, 13.326], [-7.578, 1.971, 13.442], [-7.484, 4.961, 13.5], [-1.079, 5.079, 13.531], [-9.945, 1.936, 14.213], [-3.398, 1.859, 14.289], [-3.452, 5.094, 14.322], [-9.751, 5.146, 14.479], [-0.186, 3.453, 15.118], [-6.682, 3.439, 15.232], [-6.693, 0.44, 15.179], [-0.157, 0.488, 15.224], [-10.823, 3.503, 15.995], [-4.32, 3.448, 16.074], [-4.349, 0.443, 16.165], [-10.805, 0.518, 16.187], [-8.404, 0.503, 17.044], [-1.948, 0.462, 17.05], [-8.446, 3.484, 17.047], [-1.92, 3.438, 16.993], [-5.152, 1.974, 18.002], [-11.665, 2.059, 17.975], [-5.172, 5.012, 17.943], [-11.661, 5.013, 17.907], [-7.532, 2.003, 18.902], [-1.034, 1.978, 18.9], [-7.548, 5.053, 18.848], [-1.042, 5.002, 18.794], [-9.906, 2.027, 19.782], [-3.407, 1.955, 19.819], [-9.927, 5.04, 19.754], [-3.422, 5.012, 19.76], [-6.653, 0.466, 20.711], [-0.161, 0.396, 20.662], [-6.659, 3.536, 20.715], [-0.169, 3.509, 20.715], [-10.787, 0.462, 21.576], [-4.284, 0.404, 21.661], [-10.783, 3.533, 21.638], [-4.285, 3.506, 21.624], [-8.418, 0.578, 22.515], [-1.9, 0.298, 22.488], [-8.384, 3.606, 22.545], [-1.917, 3.435, 22.529], [-5.188, 2.026, 23.473], [-11.711, 1.97, 23.412], [-5.182, 5.011, 23.489], [-11.736, 5.04, 23.399]]}}, {"contact_face": "(100)", "contact_strains_percent": [-1.4, -2.6], "area_angstrom2": 53.2, "formula": "Ga26Ge31Pt18Sb25", "electron_barrier_eV": 0.59, "hole_barrier_eV": -0.05, "interface_energy_J_per_m2": 0.72, "k_mesh": [4, 4, 1], "largest_force_eV_per_angstrom": 0.072, "relaxation_settled": true, "thickest_mixed_layer_angstrom": 1.2, "contact_atoms": 49, "contact_atoms_over_3.6_angstrom_from_the_semiconductors": 32, "structure_from_the_learned_potential": {"lattice_angstrom": [[0.0, 6.132, 0.0], [-8.672, 0.0, 0.0], [-2.184, -0.137, 43.666]], "species": ["Pt", "Pt", "Pt", "Ge", "Ge", "Ge", "Ge", "Ga", "Ge", "Pt", "Pt", "Pt", "Ga", "Sb", "Sb", "Sb", "Ga", "Ga", "Ga", "Ga", "Sb", "Sb", "Sb", "Sb", "Ga", "Ga", "Sb", "Sb", "Ga", "Ga", "Sb", "Sb", "Ga", "Ga", "Sb", "Sb", "Ga", "Ga", "Sb", "Sb", "Ga", "Ga", "Sb", "Sb", "Ga", "Ga", "Sb", "Sb", "Ga", "Ga", "Ga", "Ga", "Sb", "Sb", "Sb", "Sb", "Ga", "Ga", "Ga", "Ga", "Sb", "Sb", "Ge", "Ge", "Pt", "Pt", "Pt", "Ge", "Ge", "Ge", "Ge", "Ge", "Ge", "Pt", "Pt", "Pt", "Ge", "Ge", "Ge", "Ge", "Ge", "Ge", "Pt", "Pt", "Pt", "Ge", "Ge", "Ge", "Ge", "Ge", "Ge", "Pt", "Pt", "Pt", "Ge", "Ge", "Ge", "Ge", "Ge", "Ge"], "cartesian_positions_angstrom": [[-2.894, 2.345, -15.329], [-5.746, 2.321, -15.3], [-8.657, 2.336, -15.289], [-2.922, 0.015, -14.358], [-8.648, 0.077, -14.307], [-5.739, 0.03, -14.284], [-1.435, 3.153, -13.391], [-7.179, 3.204, -13.344], [-4.313, 3.157, -13.209], [-1.433, 5.425, -12.48], [-7.241, 5.52, -12.418], [-4.29, 5.535, -12.273], [-5.873, 1.352, -11.541], [-2.564, 1.523, -11.541], [-8.646, 4.67, -10.072], [-4.351, 4.627, -9.763], [-6.484, 3.034, -9.771], [-2.16, 3.162, -9.494], [-8.639, 6.052, -7.697], [-4.366, 0.036, -7.591], [-6.539, 1.538, -7.578], [-2.13, 1.473, -7.503], [-4.336, 4.599, -5.42], [0.0, 4.599, -5.42], [-2.168, 3.066, -5.42], [-6.504, 3.066, -5.42], [-2.168, 1.533, -3.252], [-6.504, 1.533, -3.252], [0.0, 0.0, -3.252], [-4.336, 0.0, -3.252], [0.0, 4.599, -1.084], [-4.336, 4.599, -1.084], [-6.504, 3.066, -1.084], [-2.168, 3.066, -1.084], [-6.504, 1.533, 1.084], [-2.168, 1.533, 1.084], [-4.336, 0.0, 1.084], [0.0, 0.0, 1.084], [-4.336, 4.599, 3.252], [0.0, 4.599, 3.252], [-2.168, 3.066, 3.252], [-6.504, 3.066, 3.252], [-2.168, 1.533, 5.42], [-6.504, 1.533, 5.42], [0.0, 0.0, 5.42], [-4.336, 0.0, 5.42], [-8.669, 4.589, 7.573], [-4.342, 4.59, 7.574], [-2.17, 3.057, 7.602], [-6.505, 3.046, 7.623], [-8.664, 6.133, 9.724], [-4.35, 6.134, 9.725], [-2.17, 1.527, 9.777], [-6.508, 1.547, 9.836], [-8.672, 4.598, 11.869], [-4.342, 4.6, 11.871], [-2.172, 3.061, 11.962], [-6.507, 3.062, 12.078], [-8.682, 6.135, 14.017], [-4.328, 6.137, 14.02], [-2.168, 1.595, 14.192], [-6.505, 1.598, 14.384], [-4.268, 4.481, 15.841], [-0.071, 4.483, 15.842], [-2.172, 3.138, 16.359], [-7.979, 2.29, 16.754], [-5.029, 2.289, 16.76], [-2.167, 5.532, 17.498], [-4.953, 6.102, 17.652], [-8.047, 6.104, 17.652], [-0.808, 2.952, 18.593], [-3.525, 2.954, 18.596], [-6.506, 3.029, 18.579], [-0.714, 5.241, 19.686], [-3.62, 5.243, 19.688], [-6.503, 5.306, 19.552], [-0.732, 1.404, 20.594], [-3.597, 1.406, 20.595], [-6.503, 1.459, 20.547], [-2.169, 4.482, 21.599], [-5.098, 4.502, 21.559], [-7.914, 4.502, 21.558], [-2.163, 2.2, 22.548], [-5.061, 2.21, 22.519], [-7.943, 2.21, 22.519], [-2.158, 6.046, 23.522], [-5.057, 6.055, 23.504], [-7.951, 6.054, 23.502], [-0.711, 2.979, 24.486], [-3.615, 2.984, 24.476], [-6.504, 2.985, 24.468], [-0.715, 5.27, 25.466], [-3.611, 5.274, 25.454], [-6.507, 5.273, 25.441], [-0.718, 1.43, 26.446], [-3.614, 1.433, 26.425], [-6.505, 1.426, 26.403], [-2.161, 4.494, 27.408], [-5.066, 4.468, 27.369], [-7.945, 4.471, 27.405]]}, "structure_relaxed_in_r2scan": {"lattice_angstrom": [[0.0, 6.132, 0.0], [-8.672, 0.0, 0.0], [-2.174, -0.129, 43.66]], "species": ["Pt", "Pt", "Pt", "Ge", "Ge", "Ge", "Ge", "Ga", "Ge", "Pt", "Pt", "Pt", "Ga", "Sb", "Sb", "Sb", "Ga", "Ga", "Ga", "Ga", "Sb", "Sb", "Sb", "Sb", "Ga", "Ga", "Sb", "Sb", "Ga", "Ga", "Sb", "Sb", "Ga", "Ga", "Sb", "Sb", "Ga", "Ga", "Sb", "Sb", "Ga", "Ga", "Sb", "Sb", "Ga", "Ga", "Sb", "Sb", "Ga", "Ga", "Ga", "Ga", "Sb", "Sb", "Sb", "Sb", "Ga", "Ga", "Ga", "Ga", "Sb", "Sb", "Ge", "Ge", "Pt", "Pt", "Pt", "Ge", "Ge", "Ge", "Ge", "Ge", "Ge", "Pt", "Pt", "Pt", "Ge", "Ge", "Ge", "Ge", "Ge", "Ge", "Pt", "Pt", "Pt", "Ge", "Ge", "Ge", "Ge", "Ge", "Ge", "Pt", "Pt", "Pt", "Ge", "Ge", "Ge", "Ge", "Ge", "Ge"], "cartesian_positions_angstrom": [[-2.896, 2.338, -15.316], [-5.759, 2.337, -15.234], [-8.684, 2.312, -15.298], [-2.9, 0.021, -14.334], [-8.647, 0.047, -14.294], [-5.696, 0.036, -14.253], [-1.485, 3.117, -13.372], [-7.248, 3.318, -13.438], [-4.277, 3.213, -13.214], [-1.388, 5.403, -12.43], [-7.206, 5.536, -12.377], [-4.251, 5.572, -12.233], [-5.787, 1.425, -11.677], [-2.482, 1.478, -11.469], [-8.645, 4.685, -10.062], [-4.363, 4.623, -9.747], [-6.502, 3.049, -9.84], [-2.16, 3.19, -9.46], [-8.64, 6.048, -7.687], [-4.38, 0.035, -7.59], [-6.549, 1.547, -7.616], [-2.134, 1.472, -7.496], [-4.336, 4.599, -5.42], [0.0, 4.599, -5.42], [-2.168, 3.066, -5.42], [-6.504, 3.066, -5.42], [-2.168, 1.533, -3.252], [-6.504, 1.533, -3.252], [0.0, 0.0, -3.252], [-4.336, 0.0, -3.252], [0.0, 4.599, -1.084], [-4.336, 4.599, -1.084], [-6.504, 3.066, -1.084], [-2.168, 3.066, -1.084], [-6.504, 1.533, 1.084], [-2.168, 1.533, 1.084], [-4.336, 0.0, 1.084], [0.0, 0.0, 1.084], [-4.336, 4.599, 3.252], [0.0, 4.599, 3.252], [-2.168, 3.066, 3.252], [-6.504, 3.066, 3.252], [-2.168, 1.533, 5.42], [-6.504, 1.533, 5.42], [0.0, 0.0, 5.42], [-4.336, 0.0, 5.42], [-8.669, 4.589, 7.562], [-4.343, 4.589, 7.562], [-2.17, 3.059, 7.599], [-6.506, 3.05, 7.62], [-8.661, 6.136, 9.698], [-4.354, 6.137, 9.698], [-2.171, 1.524, 9.77], [-6.508, 1.553, 9.838], [-8.676, 4.609, 11.848], [-4.342, 4.612, 11.849], [-2.174, 3.063, 11.952], [-6.509, 3.064, 12.088], [-8.703, 6.133, 14.002], [-4.316, 6.137, 14.003], [-2.172, 1.615, 14.195], [-6.51, 1.588, 14.393], [-4.331, 4.485, 15.84], [-0.008, 4.481, 15.837], [-2.174, 3.18, 16.36], [-7.991, 2.284, 16.753], [-5.016, 2.287, 16.758], [-2.168, 5.44, 17.618], [-4.952, 6.112, 17.676], [-8.061, 6.106, 17.67], [-0.815, 2.94, 18.632], [-3.512, 2.946, 18.63], [-6.507, 3.027, 18.573], [-0.691, 5.237, 19.711], [-3.642, 5.244, 19.709], [-6.504, 5.329, 19.534], [-0.725, 1.39, 20.638], [-3.597, 1.392, 20.64], [-6.51, 1.456, 20.562], [-2.164, 4.508, 21.615], [-5.103, 4.508, 21.578], [-7.901, 4.516, 21.584], [-2.163, 2.211, 22.566], [-5.071, 2.204, 22.539], [-7.938, 2.217, 22.554], [-2.158, 6.054, 23.55], [-5.075, 6.047, 23.526], [-7.94, 6.054, 23.533], [-0.71, 2.99, 24.503], [-3.621, 2.993, 24.48], [-6.505, 2.979, 24.498], [-0.711, 5.277, 25.497], [-3.615, 5.281, 25.465], [-6.51, 5.27, 25.482], [-0.707, 1.447, 26.47], [-3.631, 1.439, 26.427], [-6.51, 1.432, 26.439], [-2.169, 4.481, 27.418], [-5.056, 4.474, 27.392], [-7.936, 4.483, 27.438]]}}], "notes_on_the_results": {"notes": ["at hole barriers under −0.07 eV the Fermi level is inside r²SCAN's own valence band, whose holes may hold the barrier up", "in 1 of its 4 cells the two crystals have mixed, so the interface isn't abrupt: the barrier there is that of the mixed layer found, and not of the contact's own crystal and face, and the interface energy includes the heat of that reaction, as far as this thin cell and short search let it go", "the search could add or remove atoms at the chemical potentials given, as if from a reservoir, and the interface energy includes what that gained; had the two crystals been their only source, with pure elements left over, the same cells would give 0.84 J/m², or less if those elements reacted in turn", "the calculated gap is 0.2 to 0.4 eV narrower than the measured one"]}, "run_times": ["structure search with the learned potential PET-MAD, 5 runs (94 to 154 atoms): 525 to 929 s each on 16 vCPUs (AMD EPYC, Intel Xeon).", "r²SCAN relaxation in our DFT code, 4 runs (94 to 136 atoms): 153 to 311 s each on 16 vCPUs (AMD EPYC, Intel Xeon).", "r²SCAN single point in our DFT code (95 atoms): 631 s on 16 vCPUs (AMD EPYC).", "r²SCAN single point in our DFT code, 3 runs (94 to 136 atoms): 139 to 183 s each on 16 vCPUs (AMD EPYC)."]}